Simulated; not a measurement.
{"formula": "V3Au", "space_group": "Pm-3n", "property": "vacancy", "of": {"defect": "V vacancy", "charge": 0}, "method": {"name": "r²SCAN supercell, relaxed in a fixed cell", "program": "dft", "known_error": "In 25 pure metals the vacancy's energy was 0.3 eV from the measured one on average and up to 1.1 eV off; no alloy or metallic compound was checked, and of magnetic compounds only two oxides, whose O vacancies were 0.3 and 0.9 eV too high."}, "notes": ["It is in an antiferromagnetic supercell of 64 atoms that repeats every 9.8 Å.", "In the compound the chemical potential of V is at most its element's, and wherever it is lower, the vacancy costs less by as much.", "The values leave out spin–orbit coupling.", "The remaining notes are on the crystal's structure and ground state.", "r²SCAN can give a metal moments that are too large, or that the real one lacks, and can choose the wrong order."], "caution": "The crystal's structure or ground state is in some doubt; see the notes after the results.", "structure": {"cell": {"a": 4.884}, "sites": [["V", "6c", 0.25, 0, 0.5], ["Au", "2a", 0, 0, 0]], "relaxed_in": "r²SCAN", "starting_structure": "a calculated one from the Materials Project"}, "values": {"formation_energy_with_its_atom_put_in_its_element_eV": 2.23, "the_same_with_no_atom_moved_eV": 2.32, "element_as": "bcc V (space group Im-3m)", "change_of_net_moment_muB": 2.4}, "ground_state": {"method": "r²SCAN", "program": "dft", "energy_above_hull_meV_per_atom": 0, "magnetic_order": "antiferromagnetic"}, "notes_on_the_results": {"notes": ["Relaxing moves the nearest atoms: 2 V by 0.07 Å inwards on average; 4 Au by 0.02 Å inwards on average.", "A learned potential (PET-OMat) gave DFT its first guess, and found no other low minimum by pushing the atoms around this vacancy.", "The remaining notes are on the crystal's structure and ground state.", "In its magnetic order, a distortion strains the crystal by up to 0.6%, which is averaged out in the structure that is given."]}, "run_times": {"this_property": ["The learned potential PET-OMat, relaxations of a supercell with a vacancy (63 atoms, 1 defect position): 22 s on 16 vCPUs (Intel Xeon).", "r²SCAN relaxation in a fixed cell, 2 runs (3×3×3 k-mesh, spin-polarised): 3.1 min (64 atoms, 4 steps) and 4.3 min (63 atoms, 5 steps) on 16 vCPUs (AMD EPYC).", "r²SCAN single point, 2 runs (spin-polarised): 21 s (8 atoms, 1,400 k-points) and 2.9 min (63 atoms, 3×3×3 k-mesh) on 16 vCPUs (AMD EPYC).", "r²SCAN single point (8 atoms, 6×6×6 k-mesh, spin-polarised): 17 s on 4 vCPUs (AMD EPYC).", "r²SCAN single point (63 atoms, 175 k-points, spin-polarised): 6.0 min on 32 vCPUs (AMD EPYC).", "Together these used 6.2 vCPU-hours.", "Its runs, timed or not, include those on the perfect crystal, but not any shared ones behind its element's energy."]}}